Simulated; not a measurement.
{"material": "amorphous Zr₁O₁.₂₂N₀.₅₂ on Si₃Ge", "family": "amorphous insulators on silicon, germanium and other cubic channels", "design": {"channel": "Si3Ge", "host": "Zr", "guest": null, "share": 0.2, "nitrogen": 0.3}, "what": "band alignment of amorphous Zr₁O₁.₂₂N₀.₅₂ and Si₃Ge(001), as the mean of 10 stacks", "method": "A stack is periodic, with two abrupt interfaces on Si₃Ge(001), and has no native oxide, interlayer, hydrogen or fixed charge. The insulator has just enough extra anions to take the electrons of the faces' cut bonds. The channel is an unstrained, ordered cell of eight atoms, and not a random alloy. The insulator was melted and quenched between the faces by the learned potential PET-MAD, with every mass set to 25 u, under restraints that keep the channel whole, its back bonds free of anions, the anions apart and the film unpolarised. Then r²SCAN relaxed it for up to about eight steps at one k-point, with the channel's inner planes held, and lined up the two sides by the potentials at their atoms. The insulator's edges are medians over 6 cells of the glass alone, which PET-MAD quenched and r²SCAN relaxed. They are from PBE0 with 1/ε∞ of exact exchange, in one snapshot of PET-MAD's zero-point and 300 K vibrations. The channel's edges are HSE06's at r²SCAN's lattice, with the valence edge raised as spin–orbit coupling raises r²SCAN's. The code is our DFT code, but for the channel's lattice and spin–orbit shift and the glass's ε∞, which are VASP's. The optical permittivity is from r²SCAN in VASP.", "check_against_measurements": {"summary": "This method failed its check, against internal photoemission from one group on 12 channels and photoemission from seven groups on silicon. Between channels, a change in the insulator's conduction edge over the channel's valence edge was 0.68 eV off (root mean square), where 0.5 was allowed and predicting no change gives 0.70. A change of insulator was 0.69 eV off for electrons, against 0.64, and 0.87 for holes, against 0.92. Without silica, both were about twice as far off as predicting no change. Against internal photoemission, the conduction edges of insulators other than silica lay 0.5 eV too low on silicon, on average, and 0.5 eV too high on germanium. Barriers for holes were 0.7 eV too high on average, and Al₂O₃'s and HfO₂'s on silicon 0.9 to 2.3 eV too high. Nine of the alloy channels weren't compared, SiGe among them. The channel's gap, which the barrier for electrons subtracts, is unchecked, as are the density, the permittivity and the bonds.", "properties": {}}, "caveats": ["The potential feels no long-range field, and it sets where the ions near the interface end up, and so the interface's dipole. Melting eight pairs again in r²SCAN moved their mean barriers by up to 0.7 eV, and the standard errors leave that out.", "A stack has a gap if r²SCAN gives it over 0.3 eV at its one k-point. The others are averaged in, and the mean is unsound if they are the majority.", "By our own rule, a cell is partly crystallised if its cations' strongest Bragg peak is over half a perfect crystal's. Glassy ones have 0.15 to 0.4 of it, and some lie between.", "The hybrid's gaps of these glasses can miss those of real films by about 2 eV either way. Silica's is 9.9 eV against a measured 8.9 (Afanas'ev and Stesmans, 2000)."], "against_photoemission": "This very pair wasn't compared. In the check's ZrO₂ on Si, the insulator's conduction edge over the channel's valence edge is 0.57 eV below the median of 3 series of measurements (whose values span 1.0 eV), and the barrier for holes is 0.30 eV above the median of 3 series of measurements (whose values span 0.6 eV). Nitrogen moves the valence edge, and this design may miss by another amount.", "percent_of_stacks_with_a_gap": 80.0, "channel_gap_ev": 0.915, "values": {"electron_barrier_ev": null, "hole_barrier_ev": null, "insulator_gap_ev": 3.942, "density_g_cm3": 5.437, "optical_permittivity": 5.655}, "standard_errors_of_sampling": {"electron_barrier_ev": 0.1, "hole_barrier_ev": 0.099, "insulator_gap_ev": 0.077, "density_g_cm3": 0.084, "optical_permittivity": 0.047}, "standard_deviation_between_stacks_ev": 0.255, "with_the_glass_edges_from": {"r2scan": {"electron_barrier_ev": null, "hole_barrier_ev": null}, "hse06": {"electron_barrier_ev": null, "hole_barrier_ev": null}, "dielectric_dependent_pbe0_at_rest": {"electron_barrier_ev": null, "hole_barrier_ev": null}}, "partly_crystallised_but_counted_with_the_rest": {"stacks": "1 of 10", "cells_of_the_glass": "1 of 6"}, "definitions": "The barrier for holes is the channel's valence edge less the insulator's, and that for electrons is the insulator's conduction edge less the channel's. By our own rule, the glass's valence edge passes over one filled level for every 20 anions, which in oxides usually puts it 0.2 to 0.7 eV under the highest, and with nitrogen can put it further. Its conduction edge passes over up to as many empty levels that are spread over fewer than ten atoms.", "notes_on_the_results": {"why_null": "On silicon, melts by this potential put the conduction edges of Al₂O₃, AlN and ZrO₂ 0.9 to 1.7 eV below those from internal photoemission. Si₃Ge wasn't compared, but its faces are mostly silicon, so its barriers are left null too where the cations are mostly Al or mostly Zr."}, "run_times": ["r²SCAN and HSE06 on the channel's crystal in our DFT code (8 atoms): 120 s on 16 vCPUs (Intel Xeon).", "melt, quench and vibrations of the glass with PET-MAD, 6 runs (104 atoms): 971 to 1,063 s each on 4 vCPUs (Intel Xeon).", "r²SCAN relaxation of the glass in our DFT code, 6 runs (104 atoms): 170 to 737 s each on 16 vCPUs (AMD EPYC, Intel Xeon).", "levels of the glass in our DFT code, once with HSE06 and twice with dielectric-dependent PBE0, 6 runs (104 atoms): 196 to 288 s each on 16 vCPUs (AMD EPYC).", "melt and quench of the insulator on the channel with PET-MAD, 10 runs (217 atoms): 810 to 1,331 s each on 16 vCPUs (AMD EPYC, Intel Xeon).", "r²SCAN relaxation of the stack in our DFT code, 10 runs (217 atoms): 158 to 389 s each on 16 vCPUs (AMD EPYC, Intel Xeon)."]}